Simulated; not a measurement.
{"formula": "La2Rh3IrGa4", "space_group": "P-4m2", "property": "orbital make-up of the electronic states", "method": {"name": "r²SCAN, with Löwdin's projections of the states", "program": "our DFT code", "known_error": "In our tests on 61 crystals, our DFT code and VASP agreed within 0.05 eV on a centre and 1 point on a share nine times in ten, but another choice of orbitals often changes a share by 10 to 60% of itself, and typically moves a centre by 0.1 eV, or by 0.3 for an early metal's d and 0.7 for a metal's p."}, "notes": ["Our DFT code projects the states on free atoms' orbitals, made orthogonal by Löwdin's method, and our own script averages over energy, so counts and shares are approximate.", "A shell's centre is the mean energy of the middle 80% of its filled states, over all its element's atoms, and its marks are the means around their 10% and 90% points. Its count includes its share of the bonds, so a formally empty shell has one too.", "Energies are from the Fermi level, and states are counted down to −12 eV, or −17 for La 5d, Ga 4s and Ga 4p. A shell may have gaps between its marks, so its centre is a mean and needn't be a level. Weight in a distant band can pull a mark far out, and the centre too.", "Densities of states are of both spins, and are converged to about 5%, except beside narrow peaks and in dips. Those at the Fermi level are averaged over about 0.1 eV, so beside a steep edge they take in its tail.", "The rest of the states lies in shells that aren't named, such as most elements' outer s, or in no orbital, as between the atoms. Most metals' empty p shells aren't projected on, so their neighbours' counts and shares take in part of that weight.", "The d shell of La is wide enough to take in part of the neighbours' states, so its weight in the filled states and at the Fermi level can be too high.", "The f shell of La is empty in the free atom, so its count is mixed in from other states, and its weight in the filled states and at the Fermi level depends much on the projection.", "These states are calculated without spin–orbit coupling, which would split Ir 5d."], "values": {"filled_shells": {"La 5d": {"electrons_per_atom": 1.9, "centre_eV": -2.82, "lower_mark_eV": -6.9, "upper_mark_eV": -0.4}, "La 4f": {"electrons_per_atom": 0.2, "centre_eV": -1.91, "lower_mark_eV": -4.5, "upper_mark_eV": -0.3}, "Rh 4d": {"electrons_per_atom": 8.4, "centre_eV": -2.47, "lower_mark_eV": -4.2, "upper_mark_eV": -1.3}, "Ir 5d": {"electrons_per_atom": 8.0, "centre_eV": -2.69, "lower_mark_eV": -4.6, "upper_mark_eV": -1.3}, "Ga 4s": {"electrons_per_atom": 1.1, "centre_eV": -6.88, "lower_mark_eV": -8.4, "upper_mark_eV": -2.6}, "Ga 4p": {"electrons_per_atom": 2.0, "centre_eV": -3.03, "lower_mark_eV": -5.9, "upper_mark_eV": -0.6}}, "states_at_the_fermi_level_per_eV_per_atom": 0.44, "mean_states_per_eV_per_atom_in_ranges_from_the_fermi_level": {"−1.5 to 0 eV": 0.53, "−0.3 to 0 eV": 0.47, "0 to 0.3 eV": 0.49, "0 to 1.5 eV": 0.59}, "shares_at_the_fermi_level_percent": {"Ga 4p": 32, "Rh 4d": 27, "La 5d": 23, "Ga 4s": 5, "Ir 5d": 4, "La 4f": 3, "the rest": 7}, "states_at_the_fermi_level_per_eV_per_atom_of_its_element": {"La 5d": 0.5, "La 4f": 0.068, "Rh 4d": 0.39, "Ir 5d": 0.19, "Ga 4s": 0.053, "Ga 4p": 0.34}}, "structure": {"cell": {"a": 4.331, "c": 10.05}, "sites": [["La", "2g", 0, 0.5, 0.2387], ["Rh", "1a", 0, 0, 0], ["Rh", "2g", 0, 0.5, 0.6259], ["Ir", "1b", 0.5, 0.5, 0], ["Ga", "1c", 0.5, 0.5, 0.5], ["Ga", "1d", 0, 0, 0.5], ["Ga", "2g", 0, 0.5, 0.8761]], "relaxed_in": "r²SCAN", "starting_structure": "a calculated one from the Alexandria database"}, "ground_state": {"method": "r²SCAN", "program": "our DFT code", "energy_above_hull_meV_per_atom": 12, "magnetic_order": "none"}, "notes_on_the_results": {"notes": ["Within 1.5 eV of the Fermi level the density of states, per eV and atom and averaged over about 0.1 eV, is highest (0.85) at the lower end of that range. Within 1.5 eV of the Fermi level it is lowest (0.35) at −0.85 eV.", "The remaining notes are on the crystal's structure and ground state.", "Another structure of this formula, one built by analogy with a form of La₂Rh₃IrGe₄, in space group P-4m2 too but with its atoms arranged differently, lies 12 meV per atom below the crystal."]}, "run_times": {"this_property": ["Our DFT code, r²SCAN single point with density of states (10 atoms, 256 k-points, 1,575-point k-mesh for the density of states): 37 s on 16 vCPUs (AMD EPYC)."]}}